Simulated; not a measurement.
{"formula": "MgNb2Ir2", "space_group": "P4/mbm", "property": "relaxed structure and formation energy", "method": {"name": "r²SCAN", "program": "dft", "known_error": "On alloys and other crystals with few anions or none in our tests, it missed measured formation enthalpies by 0.05 eV per atom and volumes by 1.5% on average. Its competing phases and elements may have used any of our builds. Put on one zero, their energies agreed within 0.13 meV per atom in nine of ten, but about one magnetic run in fifty ended in another state."}, "notes": ["A learned potential took the relaxation's first steps, and DFT finished it. No distortion of lower symmetry was looked for, except any that an order of spins or orbitals brings, so the crystal may be unstable against one.", "The values with spin–orbit coupling rest on a further run, with no atom moved. All the others leave it out.", "The hull is built from a list of measured and predicted phases of these elements, in the same method. Most of those were relaxed by a learned potential and then loosely by DFT, which in a few left the potential's cell as it was.", "In our tests the cohesive energies of 22 transition metals missed by 0.4 eV per atom on average, and a compound carries its elements' errors in proportion.", "The states at the Fermi level are averaged over about 0.1 eV.", "The formation energy is relative to hcp Mg, bcc Nb and fcc Ir.", "Our list of phases has no other structure of this formula, so none was compared."], "structure": {"cell": {"a": 7.651, "c": 2.954}, "sites": [["Mg", "2a", 0, 0, 0], ["Nb", "4h", 0.164, 0.664, 0.5], ["Ir", "4g", 0.3693, 0.8693, 0]], "relaxed_in": "r²SCAN", "before_relaxation": {"source": "a calculated one from the Alexandria database", "space_group": "P4/mbm", "cell": {"a": 7.73, "c": 2.954}, "sites": [["Mg", "2a", 0, 0, 0], ["Nb", "4h", 0.1643, 0.6643, 0.5], ["Ir", "4g", 0.37, 0.87, 0]]}}, "values": {"formation_energy_eV_per_atom": -0.462, "energy_above_hull_meV_per_atom": 82, "cohesive_energy_eV_per_atom": 6.23, "band_gap_eV": 0.0, "states_at_fermi_level_per_eV_per_atom": 0.62, "unenhanced_sommerfeld_coefficient_mJ_per_K2_per_mol_of_atoms": 1.46, "density_g_per_cm3": 11.42, "volume_Å3_per_atom": 17.29, "magnetic_order": "none", "formation_energy_with_spin_orbit_eV_per_atom": -0.46, "band_gap_with_spin_orbit_eV": 0.0, "states_at_fermi_level_with_spin_orbit_per_eV_per_atom": 0.6, "dimensions_of_bonding": 3, "is_polar": false, "nearest_neighbours_Å": {"Nb–Ir": 2.67, "Mg–Mg": 2.95}, "neighbours": {"Mg": "2 Mg at 2.95 Å, 4 Ir at 3.00 Å and 8 Nb at 3.22 Å", "Nb": "6 Ir (2 at 2.67 and 4 at 2.71 Å), 2 Nb at 2.95 Å and 4 Mg at 3.22 Å", "Ir": "6 Nb (2 at 2.67 and 4 at 2.71 Å), 3 Ir (1 at 2.83 and 2 at 2.95 Å) and 2 Mg at 3.00 Å"}, "lowest_mixture_of_other_formulas": [{"formula": "Mg2NbIr3", "space_group": "Cmmm", "share_of_atoms": 0.6, "formation_energy_eV_per_atom": -0.582, "structure_is_from": "Alexandria"}, {"formula": "Nb3Ir", "space_group": "Pm-3n", "share_of_atoms": 0.4, "formation_energy_eV_per_atom": -0.487, "structure_is_from": "the Materials Project"}], "energy_above_that_mixture_meV_per_atom": 82}, "notes_on_the_results": {"notes": ["No lower state came from starting with parallel or opposed spins."]}, "run_times": {"relaxation_and_ground_state": ["The learned potential PET-MAD, first guess at the structure, which DFT may not use (10 atoms): 9 s on 4 vCPUs (AMD EPYC).", "r²SCAN single point, 10 runs: from 8 s (10 atoms, 192 k-points, light settings) to 36 s (20 atoms, 96 k-points, spin-polarised, light settings) on 4 vCPUs (AMD EPYC), summing to 3.1 min.", "r²SCAN single point (20 atoms, 96 k-points, spin-polarised, light settings): 13 s on 16 vCPUs (AMD EPYC).", "r²SCAN relaxation (10 atoms, 224 k-points, 7 steps): 22 s on 4 vCPUs (AMD EPYC).", "r²SCAN relaxation (10 atoms, 500 k-points, 4 steps): 10 s on 16 vCPUs (AMD EPYC).", "r²SCAN single point with band energies (10 atoms, 252 k-points, bands at 148 k-points): 9 s on 16 vCPUs (AMD EPYC).", "r²SCAN single point with density of states (10 atoms, 108 k-points, 864-point k-mesh for the density of states): 19 s on 4 vCPUs (AMD EPYC).", "r²SCAN+SOC single point with density of states (10 atoms, 108 k-points, 864-point k-mesh for the density of states): 19 s on 16 vCPUs (AMD EPYC).", "Together these used 29 vCPU-minutes."]}}